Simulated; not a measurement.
{"formula": "YMg2Au", "space_group": "Cmcm", "property": "plasma frequency and Fermi velocity", "method": {"name": "r²SCAN", "program": "The DFT code and BoltzTraP2 26.3.1", "known_error": "In our tests on 28 metals, its plasma frequencies missed the measured ones by 13% in the median and were mostly too high, most of all in the magnets Fe and FeSn, at 1.7 and 2.6 times the measured."}, "notes": ["BoltzTraP2 interpolated the bands from 505 irreducible k-points. The sums over the Fermi surface are at 300 K, without spin–orbit coupling. The plasma frequency is Drude's, unscreened. All electrons are taken to have one mean free path λ, which isn't calculated. Correlations that make electrons heavier are left out."], "values": {"plasma_frequency_eV": 4.05, "rms_fermi_velocity_1e5_m_per_s": 4.9, "resistivity_times_mean_free_path_1e-16_ohm_m2": 16.3, "lowest_plasma_frequency_eV": 3.56, "highest_plasma_frequency_eV": 4.85, "resistivity_times_mean_free_path_along_best_axis_1e-16_ohm_m2": 11.9, "resistivity_times_mean_free_path_along_worst_axis_1e-16_ohm_m2": 20.7}, "structure": {"cell": {"a": 4.348, "b": 10.352, "c": 8.09}, "sites": [["Y", "4c", 0, 0.058, 0.25], ["Mg", "8f", 0, 0.3523, 0.0549], ["Au", "4c", 0, 0.7671, 0.25]], "relaxed_in": "r²SCAN", "starting_structure": "a calculated one from the Alexandria database"}, "ground_state": {"method": "r²SCAN", "program": "dft", "energy_above_hull_meV_per_atom": 13, "magnetic_order": "none"}, "notes_on_the_results": {"notes": ["The plasma frequency is 4.85 eV along a, 3.59 along b and 3.56 along c, with a root mean square of 4.05. On their own k-mesh, these sums have 0.59 states per eV and atom at the Fermi level.", "The resistivity times λ is 11.9 × 10⁻¹⁶ Ω m² along a, 19.5 along b and 20.7 along c, with a harmonic mean of 16.3."]}, "run_times": {"this_property": ["r²SCAN single point with band energies (8 atoms, 240 k-points, bands at 90 k-points): 24 s on 4 vCPUs (AMD EPYC).", "r²SCAN single point with band energies, 4 runs (8 atoms, 240 k-points): from 11 s (bands at 200 k-points) to 14 s (bands at 505 k-points) on 16 vCPUs (AMD EPYC), summing to 51 s.", "BoltzTraP2, band interpolation and Boltzmann transport, 3 runs (8 atoms, 5 bands): from 3 s (90 irreducible k-points) to 4 s (505 irreducible k-points) on 4 vCPUs (AMD EPYC), summing to 11 s.", "Together these used 16 vCPU-minutes."]}}